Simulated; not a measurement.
{"formula": "Ag2HgSnTe3S", "space_group": "Cm", "property": "point defect", "of": {"defect": "Sr on Ag's site"}, "method": {"name": "r²SCAN+rVV10 supercell at one k-point, searched from several starting structures in PBEsol, corrected for its size, and set against HSE06's band edges", "program": "VASP 6.6.1, with our DFT code for the band edges and the permittivity, and pydefect 0.10.1 for the correction"}, "notes": ["Only the nearest neighbours are listed, so longer bonds may be left out.", "The remaining notes are on the crystal's structure and ground state.", "The ground state's two gaps alone don't show whether spin–orbit coupling has inverted the bands.", "r²SCAN+rVV10 puts Cu's and Ag's filled d levels too high, so such a compound's gap is typically 0.6 to 1.1 eV too narrow, and can close."], "caution": "Some of these results are doubtful; see the notes after them.", "structure": {"cell": {"a": 8.739, "b": 8.94, "c": 7.628, "beta": 124.69}, "sites": [["Ag", "4b", 0, 0.219, 0], ["Hg", "2a", 0.5279, 0, 0.4713], ["Sn", "2a", 0.0243, 0, 0.4622], ["Te", "2a", 0.6351, 0, 0.1879], ["Te", "4b", 0.1214, 0.2446, 0.7298], ["S", "2a", 0.1451, 0, 0.2423]], "relaxed_in": "r²SCAN+rVV10", "starting_structure": "a calculated one from the Open Quantum Materials Database"}, "values": {"host_band_gap_eV": 0.55, "stable_charges": [1, 0], "transition_levels": [{"charges": "+1/0", "above_valence_band_eV": 0.55, "below_conduction_band_eV": 0.01, "kind": "shallow donor"}], "formation_energy_with_fermi_level_at_valence_band_top_eV": {"+1": 1.38, "0": 1.92}, "formation_energy_with_fermi_level_in_mid_gap_eV": 1.65, "growth_for_these_energies": {"favours_the_defect": "most", "chemical_potentials_from_elements_at_0_K_eV": {"Sr": -4.71, "Ag": -0.12}, "in_equilibrium_with": ["the phases into which the crystal would decompose, in its place", "elemental Te", "solid Ag₂Te from the Materials Project", "solid SnS₂ from the Materials Project", "solid AgSnTe₂ (structure by analogy)", "solid SrSnS₃ from the Materials Project"]}}, "ground_state": {"method": "r²SCAN+rVV10", "program": "our DFT code", "energy_above_hull_meV_per_atom": 46, "magnetic_order": "none"}, "notes_on_the_results": {"notes": ["Charges from +1 to −1 were calculated, in a supercell of 48 atoms whose images lie 11.8 Å apart. There, at one mean-value k-point, away from Γ, VASP relaxed ten defect structures with PBEsol, and then, with r²SCAN+rVV10, the best at each charge that the defect held. A relaxation stops, often at its first step in the second functional, once it is predicted to gain under 4 meV more in the first or 8 meV in the second, and that gain is counted. One that runs out of steps may have up to 50 meV left. The size correction (after Kumagai and Oba) uses a static permittivity of 12.9 to 16.4 by axis, from our DFT code's perturbation theory with r²SCAN. That functional gives this crystal a direct gap of only 0.28 eV, so the permittivity is a rough one, from a coarse k-mesh that avoids the points of high symmetry.", "Aligned by the mean electrostatic potential, HSE06's valence-band top lies 0.27 eV below r²SCAN+rVV10's, and its conduction-band bottom 0.07 eV above r²SCAN+rVV10's, whose gap is 0.21 eV with the supercell's settings. These values leave out spin–orbit coupling, which narrows the ground state's gap by 0.10 eV. Unless it is said below, a deep level stays put while those edges move, so its depth changes by that edge's shift.", "The level (+1/0) is shallow: no deeper state of its electron was found by a search that began in PBEsol, and a hydrogen-like model with a calculated band mass of 0.12 free-electron masses binds it by under 0.01 eV.", "At a charge of +1, it has 1 S at 2.80 Å and 3 Te at 3.13 to 3.18 Å, where Ag had 1 S at 2.49 Å and 3 Te at 2.75 to 2.81 Å, and lies 0.3 Å off the site.", "These energies put the crystal 46 meV per atom above its competing phases of other formulas, so it is taken as level with them, which narrows the chemical potentials' range or fixes them.", "At a charge of −1 the extra electrons spread widely from each of the search's usual starting structures that settled in PBEsol, whose conduction band lies too low. So four distorted starting structures were relaxed again at a k-point where that band lies 0.43 eV higher. The lowest structure that kept those electrons localised wasn't the best at that charge back at the usual k-point. A DX centre isn't ruled out."], "on_the_method": {"known_error": "Twenty donors' levels were 0.15 eV from measured ones on average, but the seven deeper than 0.1 eV were 0.4 off and the worst 1.4; formation energies were 0.5 eV off for Schottky and Frenkel pairs, nearly all in halides, and a like calculation of neutral oxygen vacancies was 0.8 eV off."}}, "run_times": {"this_property": ["Our DFT code, r²SCAN single point, 2 runs (8 atoms): 10 s (36 k-points) and 34 s (144 k-points) on 4 vCPUs (Intel Xeon).", "Our DFT code, r²SCAN single point with band energies (8 atoms, 100 k-points, bands at 147 k-points): 38 s on 16 vCPUs (Intel Xeon).", "Our DFT code, r²SCAN single point with band energies, 3 runs (8 atoms, 100 k-points): from 17 s (bands at 15 k-points) to 20 s (bands at 20 k-points) on 4 vCPUs, summing to 56 s.", "Our DFT code, HSE06 single point with band energies, 2 runs (8 atoms, 75 k-points): 3.3 min (bands at 5 k-points) and 3.8 min (bands at 4 k-points) on 16 vCPUs (AMD EPYC).", "Our DFT code, HSE06 single point (8 atoms, 75 k-points): 2.4 min on 16 vCPUs (AMD EPYC).", "Our DFT code, r²SCAN single point with band energies (8 atoms, 75 k-points, bands at 4 k-points): 21 s on 4 vCPUs (AMD EPYC).", "Our DFT code, r²SCAN DFPT permittivity and Born charges with their ground state (8 atoms, 32 k-points): 2.2 min on 16 vCPUs (AMD EPYC).", "Our DFT code, r²SCAN DFPT Γ-point phonons with their ground state (8 atoms, 32 k-points): 12 min on 16 vCPUs (AMD EPYC).", "pydefect, finite-size charge corrections, 10 runs: 1 to 2 s each on 4 vCPUs (Intel Xeon), summing to 17 s.", "Its runs, timed or not, include those on the perfect crystal, and any on an element, but not those behind its hull of competing phases."]}}